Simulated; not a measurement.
{"formula": "MnAl", "space_group": "P4/mmm", "property": "vacancy", "of": {"defect": "Mn vacancy", "charge": 0}, "method": {"name": "r²SCAN supercell, relaxed in a fixed cell", "program": "dft", "known_error": "In 25 pure metals the vacancy's energy was 0.3 eV from the measured one on average and up to 1.1 eV off; no alloy or metallic compound was checked, and of magnetic compounds only two oxides, whose O vacancies were 0.3 and 0.9 eV too high."}, "notes": ["It is in an antiferromagnetic supercell of 64 atoms that repeats every 10.6 Å.", "In the compound the chemical potential of Mn is at most its element's, and wherever it is lower, the vacancy costs less by as much.", "The remaining notes are on the crystal's structure and ground state.", "r²SCAN can give a metal moments that are too large, or that the real one lacks, and can choose the wrong order.", "r²SCAN's large moments on Mn made several metals' volumes over 5% too large in our tests."], "caution": "The crystal's structure or ground state is in some doubt; see the notes after the results.", "values": {"formation_energy_with_its_atom_put_in_its_element_eV": 1.58, "the_same_with_no_atom_moved_eV": 1.63, "element_as": "antiferromagnetic δ-Mn (space group Im-3m, lower in r²SCAN than its usual form)", "change_of_net_moment_muB": 3.3}, "structure": {"cell": {"a": 2.784, "c": 3.584}, "sites": [["Mn", "1a", 0, 0, 0], ["Al", "1d", 0.5, 0.5, 0.5]], "relaxed_in": "r²SCAN", "starting_structure": "a calculated one from the Materials Project"}, "ground_state": {"method": "r²SCAN", "program": "dft", "energy_above_hull_meV_per_atom": 0, "magnetic_order": "antiferromagnetic"}, "notes_on_the_results": {"notes": ["Relaxing moves the nearest atoms: 8 Al by 0.03 Å inwards on average; 4 Mn by 0.05 Å outwards on average.", "A learned potential (PET-OMat) gave DFT its first guess, and found no other low minimum by pushing the atoms around this vacancy.", "The remaining notes are on the crystal's structure and ground state.", "The crystal's relaxation began in space group Pm-3m with 2 atoms in the primitive cell, and didn't keep that symmetry.", "Against the structure on which the magnetic orders were first compared, the lowest one's relaxation strains the crystal by up to 16.8%."]}, "run_times": {"this_property": ["The learned potential PET-OMat, relaxations of a supercell with a vacancy (63 atoms, 1 defect position): 23 s on 16 vCPUs (AMD EPYC).", "r²SCAN relaxation in a fixed cell, 2 runs (16 k-points, spin-polarised, 4 steps): 37 s (63 atoms) and 38 s (64 atoms) on 16 vCPUs (AMD EPYC).", "r²SCAN single point, 2 runs (4 atoms, spin-polarised): 7 s (256 k-points) and 14 s (3,072 k-points) on 4 vCPUs (AMD EPYC).", "r²SCAN single point, 2 runs (63 atoms, spin-polarised): 21 s (16 k-points) and 71 s (192 k-points) on 16 vCPUs (AMD EPYC).", "Together these used 52 vCPU-minutes.", "Its runs, timed or not, include those on the perfect crystal, but not any shared ones behind its element's energy."]}}